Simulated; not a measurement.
{"formula": "ScMg3", "space_group": "Fm-3m", "property": "plasma frequency and Fermi velocity", "method": {"name": "r²SCAN", "program": "The DFT code and BoltzTraP2 26.3.1", "known_error": "In our tests on 28 metals, its plasma frequencies missed the measured ones by 13% in the median and were mostly too high, most of all in the magnets Fe and FeSn, at 1.7 and 2.6 times the measured."}, "notes": ["BoltzTraP2 interpolated the bands from 195 irreducible k-points. The sums over the Fermi surface are at 300 K, without spin–orbit coupling. The plasma frequency is Drude's, unscreened. All electrons are taken to have one mean free path λ, which isn't calculated. Correlations that make electrons heavier are left out."], "structure": {"cell": {"a": 7.108}, "sites": [["Sc", "4a", 0, 0, 0], ["Mg", "4b", 0.5, 0.5, 0.5], ["Mg", "8c", 0.25, 0.25, 0.25]], "relaxed_in": "r²SCAN", "starting_structure": "a calculated one from the Alexandria database"}, "values": {"plasma_frequency_eV": 4.68, "rms_fermi_velocity_1e5_m_per_s": 6.06, "resistivity_times_mean_free_path_1e-16_ohm_m2": 13.8}, "ground_state": {"method": "r²SCAN", "program": "dft", "energy_above_hull_meV_per_atom": 0, "magnetic_order": "none"}, "notes_on_the_results": {"notes": ["On their own k-mesh, these sums have 0.51 states per eV and atom at the Fermi level."]}, "run_times": {"this_property": ["r²SCAN single point with band energies, 5 runs (4 atoms, 8×8×8 k-mesh): from 4 s (bands at 35 k-points) to 11 s (bands at 320 k-points) on 4 vCPUs (AMD EPYC), summing to 40 s.", "BoltzTraP2, band interpolation and Boltzmann transport, 3 runs (4 atoms, 3 bands): from 6 s (84 irreducible k-points) to 8 s (35 irreducible k-points) on 4 vCPUs (AMD EPYC), summing to 20 s.", "Together these used 4.0 vCPU-minutes."]}}